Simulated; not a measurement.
{"formula": "Pb5O4(SO4)", "space_group": "P2_1/c", "property": "point defect", "of": {"defect": "Sr on Pb's site", "site": ["Pb", "4e", 0.1363, 0.5856, 0.3804]}, "method": {"name": "r²SCAN supercell at one k-point, searched from several starting structures in PBEsol, corrected for its size, and set against HSE06's band edges", "program": "VASP 6.6.1, with our DFT code for the band edges and the permittivity, and pydefect 0.10.1 for the correction"}, "notes": ["O₂ is taken as no richer than at 1000 K and 1 bar, and all else is at 0 K.", "An electron that might trap itself beside it wasn't sought. Only the nearest neighbours are listed, so longer bonds may be left out. In such a compound of Pb, HSE06's gap may be too wide as well as too narrow, and the levels' depths err with it. The edges' error also passes into the formation energies of charged states, and of those with a shallow or localised carrier.", "The remaining notes are on the crystal's structure and ground state.", "The gap in r²SCAN is typically 20 to 30% too narrow, by our tests.", "With spin–orbit coupling a gap in r²SCAN is usually too narrow, so it needn't be nearer the real one than the gap without."], "caution": "Some of these results are doubtful; see the notes after them.", "values": {"host_band_gap_eV": 3.45, "stable_charges": [0], "transition_levels": [], "formation_energy_with_fermi_level_at_valence_band_top_eV": {"0": 1.03}, "formation_energy_with_fermi_level_in_mid_gap_eV": 1.03, "growth_for_these_energies": {"favours_the_defect": "most", "chemical_potentials_from_elements_at_0_K_eV": {"Sr": -6.13, "Pb": -1.4}, "in_equilibrium_with": ["solid PbO from the Materials Project", "solid SrSO₄ from the Materials Project"]}}, "structure": {"cell": {"a": 7.324, "b": 11.988, "c": 11.62, "beta": 91.23}, "sites": [["Pb", "4e", 0.1039, 0.2382, 0.3824], ["Pb", "4e", 0.1226, 0.5901, 0.8925], ["Pb", "4e", 0.1363, 0.5856, 0.3804], ["Pb", "4e", 0.3764, 0.7484, 0.6184], ["Pb", "4e", 0.3772, 0.0618, 0.6156], ["S", "4e", 0.3579, 0.0988, 0.1527], ["O", "4e", 0.1331, 0.7325, 0.4929], ["O", "4e", 0.1319, 0.0841, 0.4902], ["O", "4e", 0.1422, 0.668, 0.2107], ["O", "4e", 0.2025, 0.1757, 0.1259], ["O", "4e", 0.3244, -0.0104, 0.0993], ["O", "4e", 0.3741, 0.0863, 0.2808], ["O", "4e", 0.3904, 0.5946, 0.005], ["O", "4e", 0.4709, 0.6514, 0.3887]], "relaxed_in": "r²SCAN", "starting_structure": "a measured one from the Crystallography Open Database"}, "ground_state": {"method": "r²SCAN", "program": "our DFT code", "energy_above_hull_meV_per_atom": 0, "magnetic_order": "none"}, "notes_on_the_results": {"notes": ["Charges from +2 to −2 were calculated, in a supercell of 112 atoms whose images lie 13.6 Å apart. There, at one mean-value k-point, away from Γ, VASP relaxed 19 defect structures with PBEsol, and then, with r²SCAN, the best at each charge that the defect held. A relaxation stops, often at its first step in the second functional, once it is predicted to gain under 4 meV more in the first or 8 meV in the second, and that gain is counted. One that runs out of steps may have up to 50 meV left. The size correction (after Kumagai and Oba) uses a static permittivity of 14 to 22 by axis. Of three sites it is on the one that is lowest at a charge of 0, by 0.11 and 0.14 eV in PBEsol. Its other charges were started only there, and on another site its levels may differ. Of the five sites that Pb has, only three were calculated.", "Aligned by the mean electrostatic potential, HSE06's valence-band top lies 0.39 eV below r²SCAN's, and its conduction-band bottom 0.16 eV above r²SCAN's, whose gap is 2.89 eV with the supercell's settings. These values leave out spin–orbit coupling, which narrows the ground state's gap by 0.13 eV. Unless it is said below, a deep level stays put while those edges move, so its depth changes by that edge's shift.", "At a charge of 0, it has 5 O at 2.36 to 2.67 Å, where Pb had 3 O at 2.19 to 2.57 Å, and 5 O atoms have moved 0.8 to 1.0 Å off their sites. At a charge of +1 the defect has the localised hole. 32% of its orbital is on one Pb, with 43% in all on three O nearby. The Pb's 3 bonds to O, of 2.28 Å, shorten by between 0.07 and 0.10 Å. The Pb moves 0.22 Å relative to those neighbours.", "The following capture's numbers are only for information, and aren't settled, since the energy of one of its two charges isn't. At a charge of +1 the defect can capture an electron from the conduction-band bottom, which frees 3.06 eV. The atoms then move, by 5.6 amu^½ Å in mass-weighted distance, and give 0.79 eV to phonons, so the emission peaks at 2.27 eV. Of that relaxation, 0.22 eV is the correction for the cell's size, mostly for the ions' polarisation beyond it. The motion and its forces are only those within the cell. By the forces that set off that motion, the phonons' mean energy is 50 meV, and so the Huang–Rhys factor is 16. That makes the band 0.47 eV wide at half its height in the cold, and 0.54 eV at 300 K. The two states' parabolas cross 1.6 eV up, which is the classical barrier to capture without light. Any error in HSE06's gap passes into these energies.", "A hole traps itself beside it by 0.39 eV, and in the perfect crystal by 0.41 eV, so the defect hardly binds it, and the energy and levels at a charge of +1 aren't counted.", "These numbers aren't settled, and are only for information. With the Fermi level at the valence-band top, the formation energy came out at 1.76 eV at a charge of +2 and 0.65 eV at +1. A localised carrier's energy is from an orbital of the distorted cell without it, and moves with its band edge from r²SCAN to HSE06. Counted from the valence-band top, the runs put the level (+1/0) at 0.39 eV.", "The remaining notes are on the crystal's structure and ground state.", "The ground state's band edges weren't searched for again with spin–orbit coupling, so its gap with that may be too wide."], "on_the_method": {"known_error": "This sort of defect wasn't checked systematically, but donors' levels deeper than 0.1 eV were 0.4 eV from measured ones on average, and anion vacancies' 0.6 eV; formation energies were 0.5 eV off for Schottky and Frenkel pairs, nearly all in halides, and a like calculation of neutral oxygen vacancies was 0.8 eV off."}}, "run_times": {"this_property": ["Our DFT code, r²SCAN single point, 2 runs (56 atoms): 18 s (8 k-points) and 55 s (40 k-points) on 16 vCPUs (Intel Xeon).", "Our DFT code, HSE06 single point with band energies (56 atoms, 6 k-points, bands at 1 k-point): 5.1 min on 32 vCPUs (Intel Xeon).", "Our DFT code, r²SCAN single point with band energies (56 atoms, 24 k-points, bands at 4 k-points): 36 s on 16 vCPUs (Intel Xeon).", "Our DFT code, r²SCAN DFPT Γ-point phonons, permittivity and Born charges with their ground state (56 atoms, 16 k-points, further k-points of its own for the field's response): 11 min on 16 vCPUs (Intel Xeon).", "pydefect, finite-size charge corrections, 20 runs: 2 to 6 s each on 4 vCPUs, summing to 58 s.", "Its runs, timed or not, include those on the perfect crystal, and any on an element, but not those behind its hull of competing phases."]}}